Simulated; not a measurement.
{"formula": "AgGaSnSe4", "space_group": "I-4", "property": "phonon spectrum", "method": {"name": "harmonic phonons by finite displacements in r²SCAN+rVV10", "program": "The DFT code for the forces and phonopy 4.13 for the interpolation, with our own scripts for the force constants and sums", "known_error": "In our tests of r²SCAN on insulators without moments, the highest optical frequency at Γ, without any longitudinal shift, was typically 1.3% from the measured one (91 crystals) and the entropy at 298 K 1.2% (62), with nine in ten within about 6 and 4%, but one soft polar mode was 30% too low."}, "notes": ["The force constants are from frozen waves at 4 distinct wavevectors, on a superlattice that is at least 11 Å across.", "The LO–TO splitting is from Born charges and ε∞ found by perturbation theory with r²SCAN.", "The optical frequencies at Γ are without the shift of the longitudinal modes.", "The sums over the modes are given whether or not the crystal survives to each temperature, and leave out anharmonicity and thermal expansion.", "An instability between the calculated wavevectors could be missed, as could a weak one to a uniform strain.", "The Debye temperature is that of a Debye spectrum with the same mean frequency, and can lie far from the usual one, which rests on the sound waves.", "The dispersion's lines are in the reciprocal axes of the conventional cell, and run from Γ up to the wave that doubles the primitive cell. A point with * is interpolated, which is least sure for the lowest branches, and can make a real mode imaginary. At ζ = 0 the longitudinal modes have their shift for that direction.", "Wavevectors q are in the reciprocal axes of the conventional cell.", "The values leave out spin–orbit coupling.", "The remaining notes are on the crystal's structure and ground state.", "r²SCAN+rVV10 puts Cu's and Ag's filled d levels too high, so such a compound's gap is typically 0.6 to 1.1 eV too narrow, and can close."], "values": {"has_imaginary_modes": false, "highest_frequency_cm-1": 261, "optical_frequencies_at_gamma_cm-1": [46, 46, 62, 87, 87, 115, 128, 144, 144, 153, 172, 201, 207, 227, 227, 242, 248, 248], "highest_longitudinal_frequency_at_gamma_cm-1": 261, "frequencies_at_zone_boundary_cm-1": {"q = (1/2, 0, 1/2)": [33, 42, 46, 52, 57, 70, 78, 83, 110, 127, 137, 144, 154, 176, 193, 209, 232, 235, 241, 253, 257], "q = (1/2, 1/2, 0)": [36, 40, 42, 48, 52, 62, 77, 78, 118, 137, 141, 141, 149, 181, 195, 211, 228, 237, 238, 251, 256], "q = (0, 0, 1)": [36, 36, 52, 59, 59, 72, 72, 78, 96, 127, 143, 143, 147, 178, 195, 224, 228, 228, 250, 256, 256]}, "dispersion_cm-1": {"(ζ, 0, 0)": {"ζ = 0": [0, 0, 0, 46, 47, 63, 87, 88, 115, 128, 144, 147, 153, 172, 201, 207, 227, 236, 242, 248, 261], "ζ = 1/4*": [24, 27, 39, 45, 53, 61, 82, 85, 115, 126, 140, 147, 154, 173, 198, 207, 229, 237, 240, 250, 259], "ζ = 1/2*": [38, 44, 46, 49, 59, 66, 76, 82, 111, 127, 137, 144, 154, 176, 193, 210, 233, 236, 240, 253, 257], "ζ = 3/4*": [39, 43, 49, 57, 58, 68, 74, 81, 103, 129, 140, 143, 150, 178, 193, 217, 230, 233, 246, 255, 257], "ζ = 1": [36, 36, 52, 59, 59, 72, 72, 78, 96, 127, 143, 143, 147, 178, 195, 224, 228, 228, 250, 256, 256]}, "(ζ, ζ, 0)": {"ζ = 0": [0, 0, 0, 46, 47, 63, 87, 88, 115, 128, 144, 147, 153, 172, 201, 207, 227, 236, 242, 248, 261], "ζ = 1/8*": [17, 21, 29, 47, 49, 61, 84, 86, 116, 127, 143, 145, 155, 173, 200, 207, 227, 237, 241, 249, 260], "ζ = 1/4*": [31, 38, 45, 48, 54, 58, 77, 82, 116, 127, 140, 143, 156, 175, 197, 208, 228, 238, 239, 251, 257], "ζ = 3/8*": [38, 41, 45, 47, 55, 61, 74, 79, 117, 133, 139, 141, 153, 179, 196, 210, 228, 237, 239, 252, 256], "ζ = 1/2": [36, 40, 42, 48, 52, 62, 77, 78, 118, 137, 141, 141, 149, 181, 195, 211, 228, 237, 238, 251, 256]}, "(0, 0, ζ)": {"ζ = 0": [0, 0, 0, 46, 46, 64, 87, 87, 118, 128, 144, 144, 159, 172, 201, 221, 227, 227, 248, 248, 252], "ζ = 1/4*": [14, 14, 26, 47, 47, 63, 85, 85, 114, 129, 144, 144, 156, 173, 200, 222, 227, 227, 249, 249, 251], "ζ = 1/2*": [27, 27, 48, 50, 50, 62, 81, 81, 107, 129, 143, 143, 152, 176, 199, 223, 228, 228, 251, 252, 252], "ζ = 3/4*": [35, 35, 53, 55, 55, 71, 76, 76, 100, 128, 143, 143, 148, 178, 197, 224, 228, 228, 251, 255, 255], "ζ = 1": [36, 36, 52, 59, 59, 72, 72, 78, 96, 127, 143, 143, 147, 178, 195, 224, 228, 228, 250, 256, 256]}}, "density_of_states": {"bin_width_cm-1": 20, "percent_of_modes": [0, 7, 16, 10, 4, 5, 8, 11, 4, 5, 5, 11, 13, 0]}, "mean_frequency_cm-1": 139, "mean_frequency_by_element_cm-1": {"Ag": 77, "Ga": 172, "Sn": 143, "Se": 146}, "debye_temperature_of_the_mean_frequency_K": 267, "widest_gap_cm-1": 13, "branch_groups": [{"branches": 8, "range_cm-1": [0, 88], "kinetic_energy_percent": {"Se": 45, "Ag": 26, "Sn": 19, "Ga": 10}}, {"branches": 5, "range_cm-1": [96, 159], "kinetic_energy_percent": {"Se": 68, "Ag": 18}}, {"branches": 1, "range_cm-1": [172, 182], "kinetic_energy_percent": {"Se": 94}}, {"branches": 7, "range_cm-1": [192, 261], "kinetic_energy_percent": {"Se": 58, "Ga": 24, "Sn": 18}}], "zero_point_energy_meV_per_atom": 25.9, "vibrational_free_energy_meV_per_atom": {"50 K": 24, "100 K": 18, "200 K": -7, "298 K": -44, "600 K": -200, "1000 K": -466}, "vibrational_entropy_J_per_K_mol_atoms": {"50 K": 7.3, "100 K": 16.9, "200 K": 31.1, "298 K": 40.3, "600 K": 57.3, "1000 K": 70.0}, "isochoric_heat_capacity_J_per_K_mol_atoms": {"50 K": 10.3, "100 K": 17.6, "200 K": 22.5, "298 K": 23.8, "600 K": 24.6, "1000 K": 24.8}, "isochoric_specific_heat_at_298_K_J_per_g_K": 0.272, "mean_on_site_force_constant_N_per_m": {"Ag": 52, "Ga": 151, "Sn": 192, "Se": 122}, "rms_displacement_along_one_axis_at_298_K_Å": {"Ag": 0.162, "Ga": 0.123, "Sn": 0.111, "Se": 0.123}, "rms_displacement_along_one_axis_at_0_K_Å": {"Ag": 0.053, "Ga": 0.047, "Sn": 0.04, "Se": 0.046}, "rms_displacement_by_axis_at_298_K_Å": {"Ag": {"c": 0.156, "perpendicular to c": 0.164}, "Ga": {"c": 0.112, "perpendicular to c": 0.128}, "Sn": {"c": 0.111, "perpendicular to c": 0.112}, "Se": {"c": 0.124, "perpendicular to c": 0.123}}}, "structure": {"cell": {"a": 5.878, "c": 10.817}, "sites": [["Ag", "2a", 0, 0, 0], ["Ga", "2c", 0, 0.5, 0.25], ["Sn", "2b", 0, 0, 0.5], ["Se", "8g", 0.2379, 0.2498, 0.6432]], "relaxed_in": "r²SCAN+rVV10", "starting_structure": "a calculated one from the Materials Project"}, "ground_state": {"method": "r²SCAN+rVV10", "program": "dft", "energy_above_hull_meV_per_atom": 11, "magnetic_order": "none"}, "notes_on_the_results": {"notes": ["The zone's boundary is listed only where a wave doubles the cell. The softest mode there has 47% of its kinetic energy on Se, 22% on Ag, 18% on Sn and 13% on Ga."]}, "run_times": {"this_property": ["r²SCAN+rVV10 single point, 13 runs (7 atoms, 128 k-points): 12 to 24 s each on 4 vCPUs (AMD EPYC), summing to 4.8 min.", "r²SCAN+rVV10 single point, 38 runs (14 atoms, 64 k-points): 9 to 18 s each on 16 vCPUs (AMD EPYC), summing to 9.2 min.", "r²SCAN DFPT permittivity and Born charges with their ground state (7 atoms, 128 k-points, 432-point k-mesh for the density and further k-points of its own for the field's response): 45 s on 16 vCPUs (AMD EPYC).", "phonopy, phonon spectrum and thermal properties from given force constants (7 atoms): 3 s on 4 vCPUs (AMD EPYC).", "phonopy, phonon density of states from given force constants (7 atoms): 2 s on 4 vCPUs (AMD EPYC).", "phonopy, phonon dispersion from given force constants (7 atoms): 2 s on 4 vCPUs (AMD EPYC).", "Together these used 3.0 vCPU-hours."]}}